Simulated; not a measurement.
{"property": "hyperfine couplings of a paramagnetic defect, as ESR and ENDOR would see them", "host": "zinc-blende GaAs", "formula": "GaAs", "defect": "Mg on a site of Ga next to an interstitial H", "symbol": "Mg_Ga–H_i", "charge": -1, "spin_S": "1/2", "method": "Every coupling is calculated by DFT, and not measured, in the plane-wave PAW program VASP 6.6.1 (a patched build), with the tensors as in Szász, Hornos, Marsman and Gali (Phys. Rev. B 88, 075202). Each is under its method's name: the screened hybrid HSE06; DD-PBE0, an unscreened hybrid with a share of 1/ε∞ = 0.086 of exact exchange (with ε∞ from r²SCAN in our DFT code); the meta-GGA r²SCAN; or the GGA PBEsol. With less exact exchange a trapped carrier tends to spread further. The cell has 216 sites, on r²SCAN's lattice from our DFT code, with one mean-value k-point, a cutoff of 405 eV and the PAW files As_GW, Ga_GW, H and Mg_pv. The starting structure and the spin came from an earlier search over sites, shapes and spins, in r²SCAN and HSE06 in our DFT code. HSE06 relaxed it at that spin, aiming at forces under 0.05 eV/Å. Each method was then made self-consistent at that one structure and spin, from HSE06's orbitals. To show the one k-point's error, which is probably smaller in the hybrids, PBEsol was also run on a 2×2×2 Monkhorst–Pack mesh. It leaves out the frozen core's polarisation at As, Ga and Mg. No quadrupole coupling is given for Ga, as the field gradient there depends too much on the PAW file or on spin–orbit coupling. The calculation is scalar-relativistic, with no spin–orbit coupling, and so has no g shift and no orbital term. It has no vibrations either. Nuclear spins, moments and abundances are from EasySpin's table, after Stone (IAEA INDC(NDS)-0658 and 0650).", "lab_check": "For nuclei other than transition-metal guests' own, the method passed its check against 73 measured couplings of 45 centres: HSE06's median error in a coupling's size was 7%, with 65 within 30%. DD-PBE0's was 7%, r²SCAN's 10% and PBEsol's 19%. HSE06's median error in 16 measured quadrupole couplings' sizes was 8%, and 58 of 71 centres had the point group of their source's model. Signs weren't checked, and many of the measured values were read from abstracts or from others' tables. Another 8 measured centres have no finished calculation.", "known_error": "In tests in HSE06 on a few centres, the largest coupling of the atom with the most spin changed by up to 7% in a cell twice as large (5 centres, in SiC, AlN, Si₃N₄ and HfO₂), by up to 3% with a higher cutoff and finer grids (9 centres), and by under 1% when relaxed further (10). In the first two of those tests, weaker couplings changed by up to 11% and 6%. All of those were at the Γ point. For five more centres in smaller cells of InGaZnO₄, In₂O₃ and ZnO, three of them at a mean-value point, the higher cutoff and finer grids changed none by over 4%. In narrower gaps the spin reaches further, and the errors are larger: for Se⁺ in Si, in PBEsol, 512 sites on a mesh changed the nearest Si's coupling by about 20%, and a weaker one by over a factor of two. Each PAW file was tested on a few small radicals or free ions, against all-electron X2C in PySCF in the same functional, with the coupling's operator by our own code. Each isotope below has VASP's error in a for the worst test with s-like spin, and for the worst with pure p or d spin, whose a comes from polarisation alone, where there was such a test. Those errors are percentages of the all-electron HSE06 value, and a positive one lies on the side away from zero. With p or d spin, much of r²SCAN's and PBEsol's difference from HSE06 in a is this error in the core's treatment, so b and the atoms' spins compare the functionals more fairly. The field gradients weren't tested in that way. Quadrupole couplings of B, Zn, Ga, Ge and In may be somewhat off. Searching 61 defects again, with three times the random moves, found a lower state at 7 of their 183 stable charges (4%).", "definitions": "Couplings are for H = S·A·I, with the state's whole spin S, and include the sign of the isotope's magnetic moment. The isotropic part a is the contact term. The axial part b is half of the dipolar principal value of largest size, so an axial tensor has a + 2b along its axis and a − b across it. At g = 2, 28.0 MHz splits a line by 1 mT. Vzz is the electric field gradient's principal value of largest size, and η is |Vxx − Vyy|/|Vzz|. In the methods other than HSE06, b and Vzz are from the principal values whose axes lie nearest to HSE06's. An atom's spin is the net spin, in electrons, of all the space that is nearer to it than to any other atom, so a vacancy's is shared among its neighbours. The parts by angular momentum are those within its PAW sphere, which misses much of a diffuse orbital and can take in some of a neighbour's. Places are in Å from the defect's middle. They and the axes are in the Cartesian frame of the primitive cell below. A small v is a vacancy.", "notes": ["In the search this charge was never the lowest, at any Fermi level in the gap, so it would be seen only out of equilibrium, as after light or irradiation.", "Its relaxation ended with a force of 0.17 eV/Å."], "structure_in_HSE06": {"in_words": "One Mg lies on a 4-fold site of Ga, with 1 H at 2.08 Å and 4 As at 2.53 to 2.58 Å. One H lies between the sites, with 1 As at 1.71 Å. Those two atoms are 2.08 Å apart.", "atoms_as_element_x_y_z_spin": ["Mg 0.15 0.14 -1.02 0.03", "H -0.15 -0.14 1.02 0.23", "As -1.29 -1.31 0.54 0.13", "As 1.59 -1.38 -2.45 0.01", "As -1.36 1.58 -2.45 0.01", "As 1.63 1.60 0.46 0.02", "Ga -2.76 0.12 1.88 0.00", "Ga 0.13 -2.77 1.89 0.00", "As -1.28 1.56 3.23 0.00", "As 1.58 -1.30 3.24 0.00", "Ga 0.19 2.96 1.84 0.00", "Ga 2.99 0.16 1.84 0.00", "Ga -2.73 -2.78 -1.00 0.21"]}, "spin_on_all_atoms_by_element": {"HSE06": {"As": 0.36, "Ga": 0.38, "H": 0.23, "Mg": 0.03}, "DD-PBE0": {"As": 0.38, "Ga": 0.39, "H": 0.21, "Mg": 0.03}, "r²SCAN": {"As": 0.36, "Ga": 0.38, "H": 0.23, "Mg": 0.03}, "PBEsol": {"As": 0.39, "Ga": 0.41, "H": 0.17, "Mg": 0.02}, "PBEsol on the mesh": {"As": 0.4, "Ga": 0.41, "H": 0.17, "Mg": 0.02}}, "isotopes": {"¹H": {"I": "1/2", "γ/2π_MHz/T": 42.577, "natural_abundance_percent": 99.9885, "tests_on_radicals": {"with s-like spin": {"all_electron_a_in_HSE06_MHz": 1440, "VASP's_error_percent": {"HSE06": 0, "r²SCAN": 1, "PBEsol": 0}}}}, "²⁵Mg": {"I": "5/2", "γ/2π_MHz/T": -2.608, "Q_barn": 0.199, "natural_abundance_percent": 10.0, "tests_on_radicals": {"with s-like spin": {"all_electron_a_in_HSE06_MHz": -177, "VASP's_error_percent": {"HSE06": 0, "r²SCAN": -6, "PBEsol": 0}}, "VASP's_error_in_b_in_HSE06_percent": 1}}, "⁶⁹Ga": {"I": "3/2", "γ/2π_MHz/T": 10.248, "Q_barn": 0.171, "natural_abundance_percent": 60.108, "tests_on_radicals": {"with s-like spin": {"all_electron_a_in_HSE06_MHz": 1783, "VASP's_error_percent": {"HSE06": 1, "r²SCAN": -4, "PBEsol": 1}}, "with pure p spin": {"all_electron_a_in_HSE06_MHz": -310, "VASP's_error_percent": {"HSE06": 6, "r²SCAN": 39, "PBEsol": 2}}, "VASP's_error_in_b_in_HSE06_percent": 3}}, "⁷⁵As": {"I": "3/2", "γ/2π_MHz/T": 7.315, "Q_barn": 0.314, "natural_abundance_percent": 100.0, "tests_on_radicals": {"with s-like spin": {"all_electron_a_in_HSE06_MHz": 1127, "VASP's_error_percent": {"HSE06": 2, "r²SCAN": -3, "PBEsol": 3}}, "with pure p spin": {"all_electron_a_in_HSE06_MHz": -25.0, "VASP's_error_percent": {"HSE06": 43, "r²SCAN": 218, "PBEsol": -30}}, "VASP's_error_in_b_in_HSE06_percent": 1}}}, "about_the_shells": "No symmetry was imposed on the runs. The approximate point group has those of the crystal's operations that keep the nearby atoms within 0.07 Å (0.2 Å in a flexible network, if its bonds match), and the main spins and their couplings within 15%, in HSE06 or on a mesh if one was run. Spins and tensors are averaged over it, since the supercell and its k-point often have less symmetry than the defect. Where they split like nuclei by more than that, the group found is too low. A shell is the nuclei of one element that lie about as far from the defect's middle and whose principal values match within about 5% of the largest, by symmetry or by chance. Its values are their mean, and its place, neighbours and axis are those of one of them. Only the defect's own atoms, those with the most spin and the most strongly coupled are given, and none that lies nearly as close to the defect's image in the next cell. The values are for one frozen structure, whose spin can be gathered on fewer atoms than ESR finds. A real centre that hops or tunnels between like distortions shows their average, and one on another of the host's sites may differ.", "approximate_point_group": "Cs", "shells": [{"nucleus": "¹H", "count": 1, "role": "the defect's own and the one with the most spin in HSE06", "place_Å": "-0.15 -0.14 1.02", "neighbours": "1 As at 1.71 Å and 1 Mg at 2.08 Å", "spin_on_each_atom": {"HSE06": 0.234, "DD-PBE0": 0.208, "r²SCAN": 0.229, "PBEsol": 0.173, "PBEsol on the mesh": 0.174}, "spin_in_its_sphere_in_HSE06": {"s": 0.109}, "isotropic_a_MHz": {"HSE06": 420, "DD-PBE0": 365, "r²SCAN": 444, "PBEsol": 285, "PBEsol on the mesh": 290}, "axial_b_MHz": {"HSE06": -1.05, "DD-PBE0": -0.7, "r²SCAN": -0.93, "PBEsol": -0.32, "PBEsol on the mesh": -0.4}, "principal_values_in_HSE06_MHz": [423, 421, 418]}, {"nucleus": "²⁵Mg", "count": 1, "role": "the defect's own", "place_Å": "0.15 0.14 -1.02", "from_the_nearest_atom_with_the_most_spin_Å": 2.08, "neighbours": "1 H at 2.08 Å and 4 As at 2.53 to 2.58 Å", "spin_on_each_atom": {"HSE06": 0.03, "DD-PBE0": 0.026, "r²SCAN": 0.029, "PBEsol": 0.021, "PBEsol on the mesh": 0.024}, "spin_in_its_sphere_in_HSE06": {"s": 0.001, "d": 0.003}, "isotropic_a_MHz": {"PBEsol": -2.14, "PBEsol on the mesh": -4.53}, "axial_b_MHz": {"HSE06": -0.32, "DD-PBE0": -0.27, "r²SCAN": -0.39, "PBEsol": -0.19, "PBEsol on the mesh": -0.19}, "principal_values_in_HSE06_MHz": [-3.79, -2.84, -2.8], "axis_of_b_in_HSE06": "0.70 0.70 -0.16", "quadrupole_coupling_eQVzz/h_MHz": {"HSE06": 4.38, "DD-PBE0": 4.36, "r²SCAN": 4.3, "PBEsol": 4.35, "PBEsol on the mesh": 4.38}, "η_in_HSE06": 0.16}, {"nucleus": "⁶⁹Ga", "count": 1, "place_Å": "-2.73 -2.78 -1.01", "from_the_nearest_atom_with_the_most_spin_Å": 4.21, "neighbours": "4 As at 2.46 to 2.57 Å", "spin_on_each_atom": {"HSE06": 0.209, "DD-PBE0": 0.188, "r²SCAN": 0.199, "PBEsol": 0.159, "PBEsol on the mesh": 0.158}, "spin_in_its_sphere_in_HSE06": {"s": 0.088, "p": 0.103, "d": 0.002}, "isotropic_a_MHz": {"HSE06": 1397, "DD-PBE0": 1282, "r²SCAN": 1325, "PBEsol": 1103, "PBEsol on the mesh": 1146}, "axial_b_MHz": {"HSE06": 43.0, "DD-PBE0": 37.6, "r²SCAN": 42.3, "PBEsol": 30.3, "PBEsol on the mesh": 29.8}, "principal_values_in_HSE06_MHz": [1483, 1357, 1351], "axis_of_b_in_HSE06": "0.50 0.50 0.70"}, {"nucleus": "⁷⁵As", "count": 1, "place_Å": "-1.29 -1.31 0.54", "from_the_nearest_atom_with_the_most_spin_Å": 1.71, "neighbours": "1 H at 1.71 Å, 3 Ga at 2.45 to 2.57 Å and 1 Mg at 2.58 Å", "spin_on_each_atom": {"HSE06": 0.129, "DD-PBE0": 0.12, "r²SCAN": 0.118, "PBEsol": 0.103, "PBEsol on the mesh": 0.1}, "spin_in_its_sphere_in_HSE06": {"s": 0.025, "p": 0.012, "d": 0.02}, "isotropic_a_MHz": {"HSE06": 620, "DD-PBE0": 573, "r²SCAN": 602, "PBEsol": 511, "PBEsol on the mesh": 465}, "axial_b_MHz": {"HSE06": 28.2, "DD-PBE0": 23.5, "r²SCAN": 27.3, "PBEsol": 17.7, "PBEsol on the mesh": 17.6}, "principal_values_in_HSE06_MHz": [677, 618, 567], "quadrupole_coupling_eQVzz/h_MHz": {"HSE06": 112, "DD-PBE0": 109, "r²SCAN": 111, "PBEsol": 103, "PBEsol on the mesh": 106}, "η_in_HSE06": 0.8}, {"nucleus": "⁷⁵As", "count": 1, "place_Å": "-4.17 -4.18 0.42", "from_the_nearest_atom_with_the_most_spin_Å": 5.73, "neighbours": "4 Ga at 2.44 to 2.46 Å", "spin_on_each_atom": {"HSE06": 0.063, "DD-PBE0": 0.061, "r²SCAN": 0.062, "PBEsol": 0.054, "PBEsol on the mesh": 0.055}, "spin_in_its_sphere_in_HSE06": {"s": 0.009, "p": 0.022, "d": 0.002}, "isotropic_a_MHz": {"HSE06": 213, "DD-PBE0": 209, "r²SCAN": 216, "PBEsol": 197, "PBEsol on the mesh": 175}, "axial_b_MHz": {"HSE06": 16.3, "DD-PBE0": 15.3, "r²SCAN": 16.3, "PBEsol": 12.9, "PBEsol on the mesh": 14.1}, "principal_values_in_HSE06_MHz": [246, 200, 194], "axis_of_b_in_HSE06": "-0.57 -0.57 0.60", "quadrupole_coupling_eQVzz/h_MHz": {"PBEsol": -8.43, "PBEsol on the mesh": -6.39}, "η_in_HSE06": 0.24}, {"nucleus": "⁶⁹Ga", "count": 1, "place_Å": "3.01 2.97 -0.96", "from_the_nearest_atom_with_the_most_spin_Å": 4.86, "neighbours": "4 As at 2.41 to 2.47 Å", "spin_on_each_atom": {"HSE06": 0.027, "DD-PBE0": 0.027, "r²SCAN": 0.029, "PBEsol": 0.026, "PBEsol on the mesh": 0.024}, "spin_in_its_sphere_in_HSE06": {"s": 0.012, "p": 0.012}, "isotropic_a_MHz": {"HSE06": 195, "DD-PBE0": 210, "r²SCAN": 213, "PBEsol": 220, "PBEsol on the mesh": 181}, "axial_b_MHz": {"HSE06": 5.24, "DD-PBE0": 4.71, "r²SCAN": 5.68, "PBEsol": 3.94, "PBEsol on the mesh": 4.17}, "principal_values_in_HSE06_MHz": [206, 191, 190], "axis_of_b_in_HSE06": "-0.44 -0.44 0.78"}, {"nucleus": "⁶⁹Ga", "count": 1, "place_Å": "-5.58 -5.59 -0.99", "from_the_nearest_atom_with_the_most_spin_Å": 7.95, "neighbours": "4 As at 2.44 to 2.46 Å", "spin_on_each_atom": {"HSE06": 0.03, "DD-PBE0": 0.031, "r²SCAN": 0.03, "PBEsol": 0.03, "PBEsol on the mesh": 0.026}, "spin_in_its_sphere_in_HSE06": {"s": 0.011, "p": 0.011, "d": 0.003}, "isotropic_a_MHz": {"PBEsol": 191, "PBEsol on the mesh": 139}, "axial_b_MHz": {"HSE06": 5.65, "DD-PBE0": 5.28, "r²SCAN": 5.96, "PBEsol": 4.51, "PBEsol on the mesh": 4.27}, "principal_values_in_HSE06_MHz": [185, 169, 167], "axis_of_b_in_HSE06": "0.36 0.36 0.86"}, {"nucleus": "⁷⁵As", "count": 1, "place_Å": "1.63 1.60 0.46", "from_the_nearest_atom_with_the_most_spin_Å": 2.55, "neighbours": "3 Ga at 2.41 to 2.42 Å, 1 H at 2.55 Å and 1 Mg at 2.55 Å", "spin_on_each_atom": {"HSE06": 0.015, "DD-PBE0": 0.016, "r²SCAN": 0.016, "PBEsol": 0.017, "PBEsol on the mesh": 0.019}, "spin_in_its_sphere_in_HSE06": {"s": 0.006, "d": 0.003}, "isotropic_a_MHz": {"HSE06": 145, "DD-PBE0": 145, "r²SCAN": 152, "PBEsol": 143, "PBEsol on the mesh": 117}, "axial_b_MHz": {"HSE06": -4.08, "DD-PBE0": -3.12, "r²SCAN": -4.41, "PBEsol": -2.05, "PBEsol on the mesh": -2.18}, "principal_values_in_HSE06_MHz": [152, 146, 137], "axis_of_b_in_HSE06": "0.59 0.59 -0.55", "quadrupole_coupling_eQVzz/h_MHz": {"HSE06": -99.9, "DD-PBE0": -95.3, "r²SCAN": -99.7, "PBEsol": -89.2, "PBEsol on the mesh": -87.1}, "η_in_HSE06": 0.01}], "agreement_between_methods": {"about": "Each is against HSE06. The overlap is 1 − Σ|s − s′|/Σ(|s| + |s′|) over all atoms, and is 1 where their spins are the same. The counts and the mean are over the shells above that have a principal value of 5 MHz or more in HSE06, and the mean is of the changes' sizes, in the principal value whose axis lies nearest to that of HSE06's largest.", "DD-PBE0": {"overlap_of_the_atoms'_spins": 0.94, "shells_with_the_same_sign_of_a": "7 of 7", "same_strongest_shell": true, "mean_change_in_the_largest_principal_value_percent": 7}, "r²SCAN": {"overlap_of_the_atoms'_spins": 0.97, "shells_with_the_same_sign_of_a": "7 of 7", "same_strongest_shell": true, "mean_change_in_the_largest_principal_value_percent": 5}, "PBEsol": {"overlap_of_the_atoms'_spins": 0.84, "shells_with_the_same_sign_of_a": "7 of 7", "same_strongest_shell": true, "mean_change_in_the_largest_principal_value_percent": 15}}, "host_crystal": {"space_group": "F-43m", "primitive_cell_Å": ["2.8340 -2.8341 0.0000", "-2.8340 0.0000 -2.8340", "2.8340 2.8341 0.0000"], "supercell_matrix": [[3, 6, 3], [3, 0, 3], [3, 0, -3]], "nearest_image_Å": 17}, "run_times": ["a rough start in PBEsol or PBEsol+U, an HSE06 relaxation, and the couplings in HSE06 and then in the three other methods, and in PBEsol on a mesh, in VASP (217 atoms): 37,898 s on 32 vCPUs (Intel Xeon)."]}